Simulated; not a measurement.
{"formula": "Ru2TiSn", "space_group": "Fm-3m", "property": "pair of antisites", "of": {"defect": "Sn and Ti on each other's sites", "charge": 0}, "method": {"name": "r²SCAN supercell, relaxed in a fixed cell", "program": "dft", "known_error": "It wasn't checked against measurement; in our tests larger cells changed it by up to 0.52 eV, and may change it by more where the two atoms aren't neighbours or leave their sites."}, "notes": ["Two nearby atoms of unlike elements, from among Ru, Sn and Ti, were exchanged in a supercell of 64 atoms that repeats every 10.8 Å, and all atoms were relaxed in the fixed cell.", "Only the neutral defect was calculated, though in a crystal with a gap a charged one may cost less.", "The values leave out spin–orbit coupling.", "The remaining notes are on the crystal's structure and ground state.", "In an intermetallic compound, boride, carbide or silicide of a transition metal, the gap in r²SCAN can be too wide as well as too narrow."], "values": {"energy_to_exchange_two_nearby_atoms_eV": 1.32}, "structure": {"cell": {"a": 6.252}, "sites": [["Ru", "8c", 0.25, 0.25, 0.25], ["Ti", "4a", 0, 0, 0], ["Sn", "4b", 0.5, 0.5, 0.5]], "relaxed_in": "r²SCAN", "starting_structure": "a calculated one from the Materials Cloud three-dimensional crystals database, as copied in the data set Massive Atomic Diversity"}, "ground_state": {"method": "r²SCAN", "program": "dft", "energy_above_hull_meV_per_atom": 0, "magnetic_order": "none"}, "notes_on_the_results": {"notes": ["The cheapest pair is Sn–Ti (3.13 Å), whose exchange takes 1.32 eV.", "The mean distance to the atoms that were nearest to each site goes from 2.71 to 2.65 Å with Ti on Sn's site (8 Ru) and from 2.71 to 2.71 Å with Sn on Ti's site (8 Ru).", "The crystal's gap in r²SCAN is 0.14 eV, and the swap leaves no level deep in it, and no free electrons or holes.", "A learned potential (PET-OMat) gave DFT its first guess, and found no other low minimum by pushing the atoms around this pair, leaving aside any in which it goes back. Further pairs were relaxed only with that potential, which puts Ru–Ti (2.71 Å) and Ru–Sn (2.71 Å) higher, though it can misrank them."]}, "run_times": {"this_property": ["The learned potential PET-OMat, relaxations of a supercell with an antisite pair (64 atoms, 3 defect positions): 20 s on 16 vCPUs (AMD EPYC).", "r²SCAN relaxation in a fixed cell, 2 runs (64 atoms, 3×3×3 k-mesh, 4 steps): 37 to 46 s each on 16 vCPUs (AMD EPYC).", "r²SCAN single point, 3 runs (64 atoms): from 52 s (4×4×4 k-mesh) to 86 s (3×3×3 k-mesh, spin-polarised) on 16 vCPUs, summing to 3.2 min.", "r²SCAN single point, 2 runs (4 atoms): 5 s (432 k-points) and 6 s (1,024 k-points) on 4 vCPUs (AMD EPYC).", "Together these used 79 vCPU-minutes.", "Its runs, timed or not, include those on the perfect crystal."]}}